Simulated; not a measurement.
{"formula": "RbDyS2", "space_group": "R-3m", "property": "self-trapping of a carrier as a small polaron", "of": {"carrier": "electron"}, "method": {"name": "r²SCAN+rVV10 supercell at one k-point, searched from several distortions in PBEsol, with the carrier's self-interaction avoided by taking its energy from an orbital of the distorted, neutral cell and its forces from a run with a twentieth of it", "program": "VASP 6.6.1, with our DFT code for the permittivities", "known_error": "In 34 cases in oxides and halides, of which only three were free holes, it agreed with measurement on whether a carrier traps itself."}, "notes": ["A starting distortion around a single atom was calculated for Dy and Rb, and for no other element. The 4f shell of Dy is frozen, so the electron can't go into it here. If it does in the real crystal, it is trapped more deeply.", "The remaining notes are on the crystal's structure and ground state.", "Dy is calculated as trivalent, with its 4f electrons held in the core, so their moment and levels are left out. Its PAW file is pslibrary's, regenerated with an added f projector that was set by agreement with VASP.", "The gap in r²SCAN+rVV10 is usually too narrow, but the 4f levels that are left out, above all Pr's and Tb's, can really lie inside a wide gap, and make the real one narrower still."], "values": {"trapping_energy_eV": 0.0}, "structure": {"cell": {"a": 4.036, "c": 22.828}, "sites": [["Rb", "3a", 0, 0, 0], ["Dy", "3b", 0, 0, 0.5], ["S", "6c", 0, 0, 0.2312]], "relaxed_in": "r²SCAN+rVV10", "starting_structure": "a measured one from the Crystallography Open Database"}, "ground_state": {"method": "r²SCAN+rVV10", "program": "our DFT code", "energy_above_hull_meV_per_atom": 0, "magnetic_order_without_4f_moments": "none"}, "notes_on_the_results": {"notes": ["The supercell has 48 atoms, and its images lie 11.3 Å apart. In that cell, at one mean-value k-point, away from Γ, VASP relaxed three starting distortions with PBEsol, in which none bound the electron, and then the likeliest of them with r²SCAN+rVV10. In r²SCAN+rVV10, at that k-point, the undistorted cell's lowest empty orbital is 80% on Dy, 11% on Rb and 10% on S, counting only what lies within spheres about the atoms, which would miss much of it if it is s-like.", "No self-trapped electron was found. From the likeliest starting structure it spread too far to count as localised in both functionals, even when the forces that it exerts on the atoms were artificially increased. So the trapping energy is given as 0. A large polaron, wider than the cell, isn't ruled out."]}, "run_times": {"this_property": ["Our DFT code, r²SCAN single point, 2 runs (4 atoms): 5 s (100 k-points) and 6 s (432 k-points) on 4 vCPUs (AMD EPYC).", "Our DFT code, r²SCAN single point with band energies, 2 runs (4 atoms, 100 k-points): 5 s (bands at 8 k-points) and 6 s (bands at 68 k-points) on 4 vCPUs (AMD EPYC).", "Our DFT code, r²SCAN DFPT Γ-point phonons, permittivity and Born charges with their ground state (4 atoms, 100 k-points, 240-point k-mesh for the field's response in a reduced basis, 1,400-point k-mesh for the sum of the electric susceptibility): 2.7 min on 4 vCPUs (AMD EPYC)."]}}